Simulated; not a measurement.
{"formula": "InSb2Se4Br", "space_group": "C2/m", "property": "Mössbauer parameters", "of": {"nucleus": "121Sb"}, "method": {"name": "r²SCAN+rVV10", "program": "dft", "known_error": "In our tests its isomer shifts missed 16 measured ones by 0.5 mm/s on average, and its quadrupole couplings missed 83 measured ones of various elements, three of them Sb's, by 10% in the median."}, "notes": ["The parameters are for atoms at rest. Velocities are for the γ ray of 37.13 keV. The coupling is eQVzz, for the ground level's tabulated quadrupole moment Q of −543 mb (Stone, IAEA, INDC(NDS)-0833, 2021). A site's number counts its element's sites in the structure's order.", "The isomer shift is against InSb, from the density at the nucleus by a straight line that is fitted to the measured shifts of 16 sites. In our tests that line put InSb itself at +0.47 mm/s, and not at zero. How well it ranks similar crystals hasn't been tested.", "Spin–orbit coupling is left out, which can move the gradients at and beside In and Sb. In our tests it moved some heavy elements' by next to nothing, and Bi's in Bi₂Se₃ by over half.", "The remaining notes are on the crystal's structure and ground state.", "The gap in r²SCAN+rVV10 is typically 20 to 30% too narrow, by our tests."], "values": {"sites": {"Sb1": {"isomer_shift_mm_per_s": -6.37, "quadrupole_coupling_mm_per_s": 6.6, "Vzz_1e21_V_per_m2": -15.1, "asymmetry": 0.06, "Vzz_axis": "at 16° to its shortest bond (to Se)"}, "Sb2": {"isomer_shift_mm_per_s": -5.77, "quadrupole_coupling_mm_per_s": 7.9, "Vzz_1e21_V_per_m2": -18.0, "asymmetry": 0.18, "Vzz_axis": "at 28° to its shortest bond (to Se)"}}, "mean_isomer_shift_mm_per_s": -6.07}, "structure": {"cell": {"a": 20.929, "b": 4.005, "c": 12.056, "beta": 118.65}, "sites": [["In", "4i", 0.1636, 0, 0.4394], ["Sb", "4i", 0.2038, 0, 0.0933], ["Sb", "4i", 0.4523, 0, 0.2222], ["Se", "4i", 0.0381, 0, 0.2162], ["Se", "4i", 0.1798, 0, 0.8594], ["Se", "4i", 0.2877, 0, 0.6556], ["Se", "4i", 0.4015, 0, 0.9768], ["Br", "4i", 0.395, 0, 0.4669]], "relaxed_in": "r²SCAN+rVV10", "starting_structure": "a measured one from the Crystallography Open Database"}, "ground_state": {"method": "r²SCAN+rVV10", "program": "dft", "energy_above_hull_meV_per_atom": 0, "magnetic_order": "none"}, "notes_on_the_results": {"notes": ["By Löwdin's projections, Sb1's valence shell holds 1.90 s and 2.47 p electrons, of which the p orbital along the axis of Vzz holds 0.89 electrons, and the two across it 0.79 each on average; Sb2's valence shell holds 1.88 s and 2.49 p electrons, of which the p orbital along the axis of Vzz holds 0.91 electrons, and the two across it 0.79 each on average. These counts move charge from anions to cations, so they compare only between sites with like neighbours, and to about 0.03 electron. In our tests an imbalance of under 0.2 electron followed the gradient poorly. In a few test crystals an s electron was worth about −19 mm/s of shift, and a p electron +1."]}, "run_times": {"this_property": ["r²SCAN+rVV10 single point with electric field gradients (16 atoms, 81 k-points): 19 s on 16 vCPUs (AMD EPYC).", "r²SCAN+rVV10 single point (16 atoms, 81 k-points): 22 s on 16 vCPUs (AMD EPYC).", "Together these used 11 vCPU-minutes."]}}